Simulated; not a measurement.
{"molecule": "Hf(MeCp)(NMe2)3", "what": "The cross section and rate for the ionisation of tris(dimethylamido)(methylcyclopentadienyl)hafnium by electrons, with its polarisability, in the gas", "formula": "C12H25HfN3", "ligands": {"MeCp": "methylcyclopentadienyl", "NMe2": "dimethylamido"}, "about": "Each species is calculated as one molecule in vacuum, in its lowest form found. Molecules are chosen to fill series, and some have never been made.", "series": ["The ions of Hf(NMe2)3X, in the gas", "The ions of Hf(MeCp)(NMe2)ₙ, in the gas"], "method": {"structure": "The lowest form found of the neutral, a singlet, from starts that the learned potential OrbMol-v2 proposed. It was relaxed in ωB97X-D3(BJ), in PySCF.", "cross_section": "The binary-encounter-Bethe (BEB) model of Kim and Rudd (Phys. Rev. A 50, 3954), a formula with no fitted constant, on the binding and kinetic energies of Hartree–Fock orbitals from PySCF 2.15.1. Those are in def2-TZVP. The level with the largest share (78%) of the orbital that ωB97X-D3(BJ)'s ion lacks is moved to ωB97M-V's vertical ionisation energy, as is any that lies above that, and the others keep Hartree–Fock's energies, which are often too deep. The rates depend strongly on those levels, so they're rougher than the peak. It's the total over all the ions that a collision gives, but leaves out excitation followed by autoionisation. Orbitals of like energies are listed together. Atoms beyond Ne have that basis uncontracted, and SBKJC core potentials, after Huo and Kim (Chem. Phys. Lett. 319, 576). Ionisation from those cores is left out.", "on_G₀W₀'s_levels": "The same sum, on ωB97X-D3(BJ)'s orbitals in that basis, with their binding energies from PySCF's G₀W₀ (density-fitted, by analytic continuation), and with no level moved. Each estimates a band of the photoelectron spectrum, without spin–orbit coupling, though beyond about 20 eV a real band often breaks up into satellites. Levels that DFT puts deeper than 40 eV only keep DFT's energies, and are marked so. A level's make-up is Löwdin's, in the free atoms' orbitals.", "dipole_and_polarisability": "ωB97M-V without its VV10 term, in PySCF, with all electrons in x2c-TZVPPall and diffuse functions. The polarisability is the electronic part alone, from the dipole in small static fields."}, "checks_against_measurements": ["On 1 measured peak cross section of a transition metal's compound, BEB on Hartree–Fock's levels is off by 0.30 Å² (2.0%), but that is too few to judge. BEB on G₀W₀'s levels is off by 9.7%.", "The rates, and the cross sections away from the peak, aren't checked.", "On 23 measured first photoelectron bands of transition metals' compounds (mostly closed shells), G₀W₀ is off by a mean of 0.25 eV (2.6%) and at most 0.7 eV, which passes the limit of 5% that was set beforehand. Their deeper levels aren't checked.", "On 16 measured polarisabilities (of hydrides, halides, three metallocenes and OsO4), ωB97M-V is off by a mean of 0.31 Å³ (3.6%), which passes the limit of 6% that was set beforehand, as do its trends. It had no case like this one, so this counts as unchecked."], "vertical_ionisation_energy_eV": {"ωB97M-V": 7.18, "PBE0-D3(BJ)": 6.77, "r²SCAN-D4": 6.52, "B2GP-PLYP-D3(BJ)": 7.12}, "Hartree–Fock_orbitals_[binding_eV,kinetic_eV,electrons]": [[8.3, 39.3, 2, "moved to the ionisation energy"], [8.7, 34.4, 2], [8.9, 38.2, 2], [9.4, 35.1, 2], [9.6, 32.5, 2], [12.0, 40.9, 4], [12.2, 41.2, 2], [13.5, 34.1, 6], [13.8, 35.0, 2], [14.2, 34.1, 2], [14.3, 28.5, 8], [15.0, 34.6, 4], [15.8, 33.2, 6], [15.9, 28.2, 4], [16.4, 26.9, 6], [16.7, 27.2, 4], [17.2, 26.6, 2], [18.7, 30.4, 2], [19.9, 33.1, 2], [20.4, 35.0, 2], [22.0, 39.6, 6], [24.7, 39.2, 2], [25.4, 36.6, 6], [26.4, 40.9, 2], [27.8, 37.9, 2], [31.4, 46.7, 6], [32.2, 38.7, 2], [44.1, 42.8, 6], [80.6, 33.1, 2], [305.8, 435.9, 24], [421.9, 601.9, 6]], "BEB_cross_section_Å²": {"8 eV": 0.207, "10 eV": 1.25, "12 eV": 2.96, "15 eV": 6.35, "20 eV": 14.7, "30 eV": 27.5, "50 eV": 38.3, "70 eV": 40.7, "100 eV": 39.8, "200 eV": 31.7, "500 eV": 18.6, "1000 eV": 11.3}, "its_peak": {"eV": 75, "Å²": 40.8}, "BEB_rate_coefficient_for_Maxwellian_electrons_m³_per_s": {"kT = 2 eV": {"value": 1.7e-15, "with_the_methods'_highest_and_lowest_ionisation_energies": [1.7e-15, 2.1e-15]}, "kT = 3 eV": {"value": 1e-14, "with_the_methods'_highest_and_lowest_ionisation_energies": [1e-14, 1.2e-14]}, "kT = 5 eV": {"value": 5.8e-14, "with_the_methods'_highest_and_lowest_ionisation_energies": [5.8e-14, 6.1e-14]}, "kT = 10 eV": {"value": 2.8e-13, "with_the_methods'_highest_and_lowest_ionisation_energies": [2.8e-13, 2.9e-13]}}, "on_G₀W₀'s_levels": {"G₀W₀_levels_[binding_eV,kinetic_eV,electrons,make-up]": [[7.4, 42.3, 2, "67% N 2p"], [8.0, 39.3, 4, "57% N 2p"], [8.7, 33.2, 2, "67% C 2p"], [9.0, 32.4, 2, "71% C 2p"], [10.8, 42.2, 6, "43% N 2p, 21% C 2p"], [12.5, 34.8, 8, "58% C 2p, 31% H 1s"], [12.8, 37.3, 2, "81% C 2p"], [13.1, 29.5, 4, "69% C 2p, 26% H 1s"], [13.4, 28.6, 4, "61% C 2p, 36% H 1s"], [13.5, 34.4, 4, "71% C 2p, 26% H 1s"], [14.5, 30.8, 6, "57% C 2p, 24% H 1s"], [14.6, 33.7, 4, "50% C 2p, 24% N 2p"], [15.0, 27.5, 6, "53% C 2p, 25% H 1s"], [15.3, 27.5, 4, "52% C 2p, 25% H 1s"], [15.6, 26.5, 2, "53% C 2p, 20% H 1s"], [16.7, 32.1, 2, "62% C 2p, 21% H 1s"], [17.6, 32.5, 2, "53% C 2p, 25% H 1s"], [18.0, 35.5, 2, "52% C 2p, 23% C 2s"], [19.4, 40.6, 6, "32% H 1s, 23% C 2p"], [21.3, 40.2, 2, "46% C 2s, 29% C 2p"], [22.4, 38.7, 8, "49% C 2s, 27% H 1s"], [23.8, 38.5, 2, "56% C 2s, 23% C 2p"], [26.6, 47.3, 6, "39% N 2s, 29% C 2s"], [26.9, 39.3, 2, "60% C 2s, 22% C 2p"], [39.1, 42.8, 4, "96% Hf 5p"], [40.1, 42.7, 2, "96% Hf 5p", "DFT's"], [72.1, 33.5, 2, "96% Hf 5s", "DFT's"], [279.7, 435.5, 24, "99% C 1s", "DFT's"], [391.0, 601.4, 6, "100% N 1s", "DFT's"]], "BEB_cross_section_Å²": {"8 eV": 0.159, "10 eV": 1.83, "12 eV": 4.03, "15 eV": 8.84, "20 eV": 19.2, "30 eV": 33.8, "50 eV": 45.2, "70 eV": 47.3, "100 eV": 45.7, "200 eV": 35.9, "500 eV": 20.9, "1000 eV": 12.6}, "its_peak": {"eV": 71, "Å²": 47.3}, "BEB_rate_coefficient_for_Maxwellian_electrons_m³_per_s": {"kT = 2 eV": 2.3e-15, "kT = 3 eV": 1.4e-14, "kT = 5 eV": 7.5e-14, "kT = 10 eV": 3.5e-13}, "agreement": "Its first level, at 7.37 eV, is 3% above ωB97M-V's vertical ionisation energy. Its peak is 16% above that on Hartree–Fock's levels, and its rate at kT = 3 eV is 35% above theirs."}, "in_ωB97M-V": {"dipole_moment_D": 0.61, "mean_polarisability_Å³": 31.1}, "atoms_in_ωB97X-D3(BJ)_Å": "Hf 0.000 0.000 0.000; C 1.883 0.822 1.489; C 1.890 1.646 0.329; C 2.992 1.712 -0.695; C 0.690 2.404 0.345; C -0.055 2.044 1.498; C 0.691 1.070 2.210; H 2.666 0.114 1.762; H 3.910 2.129 -0.251; H 3.236 0.713 -1.089; H 2.709 2.357 -1.540; H 0.387 3.126 -0.415; H -1.030 2.443 1.778; H 0.391 0.578 3.135; C 1.808 -2.415 0.434; N 1.196 -1.580 -0.577; C 1.583 -1.966 -1.915; H 2.915 -2.326 0.449; H 1.440 -2.146 1.439; H 1.569 -3.487 0.281; H 1.072 -1.340 -2.662; H 1.319 -3.021 -2.131; H 2.677 -1.869 -2.082; C -0.111 1.206 -2.801; N -0.886 0.562 -1.763; C -2.300 0.543 -2.073; H 0.965 1.186 -2.561; H -0.400 2.268 -2.947; H -0.229 0.696 -3.779; H -2.865 0.060 -1.262; H -2.708 1.567 -2.203; H -2.507 -0.011 -3.010; C -2.273 -0.572 2.259; N -1.534 -0.862 1.053; C -2.001 -2.097 0.437; H -1.947 0.376 2.708; H -3.360 -0.487 2.058; H -2.149 -1.369 3.022; H -1.444 -2.309 -0.491; H -1.867 -2.969 1.107; H -3.076 -2.041 0.173", "run_times": ["ωB97X-D3(BJ) relaxations of a neutral species, with its vibrations, and its single points in four functionals and with spin–orbit coupling, and its ions at that structure, its Hartree–Fock orbitals and its dipole in small fields, in PySCF (41 atoms): 3,698 s on 32 vCPUs (AMD EPYC).", "ωB97X-D3(BJ) single points of a neutral and its cation, with the neutral's Hartree–Fock orbitals and G0W0 levels, in PySCF (41 atoms): 782 s on 32 vCPUs (AMD EPYC)."]}